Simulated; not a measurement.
{"formula": "FeCoIr", "space_group": "I4mm", "property": "orbital make-up of the electronic states", "method": {"name": "r²SCAN, with Löwdin's projections of the states", "program": "our DFT code", "known_error": "In our tests on 61 crystals, our DFT code and VASP agreed within 0.05 eV on a centre and 1 point on a share nine times in ten, but another choice of orbitals often changes a share by 10 to 60% of itself, and typically moves a centre by 0.1 eV, or by 0.3 for an early metal's d and 0.7 for a metal's p."}, "notes": ["Our DFT code projects the states on free atoms' orbitals, made orthogonal by Löwdin's method, and our own script averages over energy, so counts and shares are approximate.", "A shell's centre is the mean energy of the middle 80% of its filled states, over all its element's atoms, and its marks are the means around their 10% and 90% points. Its count includes its share of the bonds, so a formally empty shell has one too.", "Energies are from the Fermi level, and states are counted down to −12 eV. A shell may have gaps between its marks, so its centre is a mean and needn't be a level. Weight in a distant band can pull a mark far out, and the centre too.", "Densities of states are of both spins, and are converged to about 5%, except beside narrow peaks and in dips. Those at the Fermi level are averaged over about 0.1 eV, so beside a steep edge they take in its tail.", "The rest of the states lies in shells that aren't named, such as most elements' outer s, or in no orbital, as between the atoms. Most metals' empty p shells aren't projected on, so their neighbours' counts and shares take in part of that weight.", "These states are calculated without spin–orbit coupling, which would split Ir 5d.", "The remaining notes are on the crystal's structure and ground state.", "r²SCAN puts the magnetic metals Cr, Fe and Co too low in energy beside many of their compounds, so one that has been made can seem unstable, most of all where that element is among its competing phases.", "The magnetic orders were compared without spin–orbit coupling, which is strong on Ir, and can change which is lowest.", "r²SCAN can give a metal moments that are too large, or that the real one lacks, and can choose the wrong order."], "caution": "The crystal's structure or ground state is in some doubt; see the notes after the results.", "values": {"filled_shells": {"Fe 3d": {"electrons_per_atom": 6.6, "centre_eV": -3.43, "lower_mark_eV": -5.6, "upper_mark_eV": -1.3}, "Co 3d": {"electrons_per_atom": 7.7, "centre_eV": -3.0, "lower_mark_eV": -5.2, "upper_mark_eV": -1.0}, "Ir 5d": {"electrons_per_atom": 8.1, "centre_eV": -3.31, "lower_mark_eV": -5.8, "upper_mark_eV": -0.8}}, "states_at_the_fermi_level_per_eV_per_atom": 0.52, "mean_states_per_eV_per_atom_in_ranges_from_the_fermi_level": {"−1.5 to 0 eV": 0.87, "−0.3 to 0 eV": 0.63, "0 to 0.3 eV": 0.49, "0 to 1.5 eV": 0.85}, "shares_at_the_fermi_level_percent": {"Ir 5d": 36, "Co 3d": 35, "Fe 3d": 17, "the rest": 12}, "states_at_the_fermi_level_per_eV_per_atom_of_its_element": {"Fe 3d": 0.26, "Co 3d": 0.55, "Ir 5d": 0.56}}, "structure": {"cell": {"a": 2.9, "c": 9.005}, "sites": [["Fe", "2a", 0, 0, 0], ["Co", "2a", 0, 0, 0.3514], ["Ir", "2a", 0, 0, 0.6723]], "relaxed_in": "r²SCAN", "starting_structure": "a calculated one from the Alexandria database"}, "ground_state": {"method": "r²SCAN", "program": "our DFT code", "energy_above_hull_meV_per_atom": 39, "magnetic_order": "ferromagnetic"}, "notes_on_the_results": {"notes": ["Within 1.5 eV of the Fermi level the density of states, per eV and atom and averaged over about 0.1 eV, is highest (1.71) at the upper end of that range. Within 1.5 eV of the Fermi level it is lowest (0.48) at +0.15 eV.", "The remaining notes are on the crystal's structure and ground state.", "The crystal's relaxation moved far from the starting structure.", "The crystal's relaxation began in space group Imm2 with 3 atoms in the primitive cell, and ended within 0.03 Å of the higher symmetry of space group I4mm."]}, "run_times": {"this_property": ["Our DFT code, r²SCAN single point with density of states (3 atoms, 13×13×13 k-mesh, 24×24×24 k-mesh for the density of states, spin-polarised): 34 s on 16 vCPUs (AMD EPYC)."]}}